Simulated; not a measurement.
{"formula": "SmCoSi3", "space_group": "I4mm", "property": "plasma frequency and Fermi velocity", "method": {"name": "r²SCAN", "program": "Our DFT code and BoltzTraP2 26.3.1", "known_error": "In our tests on 28 metals, its plasma frequencies missed the measured ones by 13% in the median and were mostly too high, most of all in the magnets Fe and FeSn, at 1.7 and 2.6 times the measured."}, "notes": ["BoltzTraP2 interpolated the bands from 625 irreducible k-points. The sums over the Fermi surface are at 300 K, without spin–orbit coupling. The plasma frequency is Drude's, unscreened. All electrons are taken to have one mean free path λ, which isn't calculated. Correlations that make electrons heavier are left out.", "The remaining notes are on the crystal's structure and ground state.", "Sm is calculated as trivalent, with its 4f electrons held in the core, so their moment and levels are left out. Its PAW file is pslibrary's, regenerated with an added f projector that was set by agreement with VASP."], "caution": "The crystal's structure or ground state is in some doubt; see the notes after the results.", "values": {"plasma_frequency_eV": 4.01, "rms_fermi_velocity_1e5_m_per_s": 5.56, "resistivity_times_mean_free_path_1e-16_ohm_m2": 18.4, "lowest_plasma_frequency_eV": 3.39, "highest_plasma_frequency_eV": 4.28, "resistivity_times_mean_free_path_along_best_axis_1e-16_ohm_m2": 17.4, "resistivity_times_mean_free_path_along_worst_axis_1e-16_ohm_m2": 20.8}, "structure": {"cell": {"a": 4.082, "c": 9.529}, "sites": [["Sm", "2a", 0, 0, 0], ["Co", "2a", 0, 0, 0.343], ["Si", "2a", 0, 0, 0.5765], ["Si", "4b", 0, 0.5, 0.243]], "relaxed_in": "r²SCAN", "starting_structure": "a calculated one from the Materials Project"}, "ground_state": {"method": "r²SCAN", "program": "our DFT code", "energy_above_hull_meV_per_atom": 0, "magnetic_order_without_4f_moments": "none"}, "notes_on_the_results": {"notes": ["The plasma frequency is 4.28 eV in the ab plane and 3.39 along c, with a root mean square of 4.01.", "The resistivity times λ is 17.4 × 10⁻¹⁶ Ω m² in the ab plane and 20.8 along c, with a harmonic mean of 18.4.", "The remaining notes are on the crystal's structure and ground state.", "Learned potentials relaxed some other structures of this formula and put them higher, and DFT didn't calculate them, so one may still be lower."]}, "run_times": {"this_property": ["Our DFT code, r²SCAN single point with band energies, 4 runs (5 atoms, 576 k-points): from 14 s (bands at 100 k-points) to 19 s (bands at 320 k-points) on 4 vCPUs (AMD EPYC), summing to 66 s.", "Our DFT code, r²SCAN single point with band energies (5 atoms, 576 k-points, bands at 625 k-points): 9 s on 16 vCPUs (AMD EPYC).", "BoltzTraP2, band interpolation and Boltzmann transport, 3 runs (5 atoms, 3 bands): from 8 s (100 irreducible k-points) to 8 s (625 irreducible k-points) on 4 vCPUs (Intel Xeon), summing to 24 s.", "Together these used 8.4 vCPU-minutes."]}}